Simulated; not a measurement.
{"formula": "Y2AlTe", "space_group": "Cmcm", "property": "optical response and colour of a metal", "method": {"name": "r²SCAN+rVV10", "program": "dft", "known_error": "In our tests on 21 metals, its reflectance near 633 nm missed the measured one by 4 percentage points in the median, but by 19 to 28 in copper, TiN and AuAl₂, and in an earlier test by 38 in VN."}, "notes": ["The spectrum is that of independent particles, without local fields or spin–orbit coupling. The free electrons' damping isn't calculated, but taken as 0.1 eV. The transitions between bands are smeared by 0.1 eV, and their lifetimes, which would smooth peaks and dips, are left out.", "A reflectance is a flat surface's at normal incidence, and the colour is that of its mirror reflection in daylight. They and ε are means over polarisations. The film is free-standing and has that mean ε, and the sunlight is AM1.5G. The sphere is far smaller than the wavelength, and a value for a range is a mean over photon energy. The dip is the lowest clear local minimum from 390 to 750 nm, and its place is only rough.", "The lowest plasmon is taken as the first energy at which ε₁ rises through zero with an ε₂ under 2, or under 5 if that zero is sharp. The strongest peak of energy loss can lie far higher. Over 8 eV ε₁ often grazes zero, so the plasmon can be many eV wide, and another zero could have counted. Its energy hasn't been tested against measurement."], "structure": {"cell": {"a": 4.405, "b": 23.359, "c": 4.199}, "sites": [["Y", "4c", 0, 0.0629, 0.25], ["Y", "4c", 0, 0.331, 0.25], ["Al", "4c", 0, 0.4633, 0.25], ["Te", "4c", 0, 0.1943, 0.25]], "relaxed_in": "r²SCAN+rVV10", "starting_structure": "a calculated one from the Alexandria database"}, "values": {"unscreened_plasma_energy_of_free_electrons_eV": 2.74, "least_unscreened_plasma_energy_over_polarisations_eV": 2.2, "polarisation_of_plasmon_and_onset": "along c", "lowest_plasmon_eV": 14.64, "interband_onset_eV": null, "reflectance_percent": {"450 nm": 31, "550 nm": 38, "633 nm": 44, "650 nm": 45}, "permittivity_at_633_nm": {"ε1": 0.23, "ε2": 12}, "dip_in_reflectance": {"wavelength_nm": 400, "reflectance_percent": 28}, "interband_ε2": {"0.5 eV": 27, "0.75 eV": 21, "1 eV": 19, "1.25 eV": 17, "1.5 eV": 14, "2 eV": 11, "3 eV": 6.2, "5 eV": 8.6}, "colour_CIELAB": {"L*": 68, "a*": 4, "b*": 10, "C*": 10}, "sunlight_absorbed_by_an_opaque_piece_percent": 56, "daylight_through_a_10_nm_film_percent": 44, "width_of_hyperbolic_range_eV": 0.0, "absorption_of_a_small_sphere_in_water_um2_per_um3": {"400 to 700 nm": 21, "700 to 1350 nm": 8.1}, "mean_interband_ε2_from_800_to_2500_nm": 19}, "ground_state": {"method": "r²SCAN+rVV10", "program": "dft", "energy_above_hull_meV_per_atom": 0, "magnetic_order": "none"}, "notes_on_the_results": {"notes": ["The free electrons' plasma energy is 2.74 eV (2.2 along a, 2.4 along b and 3.4 along c). The plasmon is given for light polarised along c, where the crystal conducts best. That polarisation's ε₁ first rises through zero at 0.80 eV, but with an ε₂ of 18 that is too damped to count as a plasmon. The lowest zero that is sharp, or has little loss, is the plasmon at 14.64 eV.", "Up to 8 eV, the mean ε₂ of the transitions between bands has a local peak of 9.7 at 5.9 eV. For light polarised along c, the ε₂ of the transitions between bands is already over 1 at 0.3 eV, the lowest energy that is looked at, so no onset is given. A clear window, in which it stays under 1 just above the plasmon, is looked for only where the plasmon lies under 5 eV.", "At 633 nm, by axis, ε is 2.1 + 15i along a, −1.8 + 12i along b and 0.39 + 8.4i along c. Depending on the polarisation, it reflects 46% along a, 48% along b and 38% along c, a contrast of 10 points.", "The absorption of a small sphere of it in water has no strong, clear peak between 0.5 and 5 eV, but rises to 47 μm² per μm³ by 5 eV. The sphere's plasmon needs ε₁ near −3.5 and a small ε₂.", "From 1.08 eV to 1.65 eV, ε₁ is negative for one polarisation and positive for another, and that is the widest of several such stretches. But to count as hyperbolic it has to be larger in size than ε₂ in both, and no such range is 0.05 eV wide. Within that stretch it comes nearest at 1.36 eV, where ε is 2.6 + 13i along a, 5.0 + 18i along b and −3.8 + 15i along c."]}, "run_times": {"this_property": ["r²SCAN+rVV10 single point with independent-particle optics (8 atoms, 288 k-points, 80 empty bands): 40 min on 4 vCPUs (AMD EPYC)."]}}